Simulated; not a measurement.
{"formula": "TiW7", "space_group": "Im-3m", "property": "surface energy and work function", "of": {"face": "(1 0 0)", "terminations": ["4 W, with TiW3 at 1.58 Å beneath it as cut", "TiW3, with 4 W at 1.58 Å beneath it as cut"]}, "method": {"name": "r²SCAN on a slab", "program": "dft", "known_error": "In our r²SCAN tests, work functions were 0.2 eV too low on average and up to 0.7 (37 faces of 16 crystals), and five elements' mean surface energies within 21% of measurement; compounds' are untested."}, "notes": ["The surface stress is rough: in our test on one face of a metal, it went from 0.8 to 1.9 N/m with the mesh and the thickness.", "The cut breaks 45.0 W–W (2.74 to 3.16 Å) and 15.0 Ti–W (2.74 to 3.16 Å) bonds per nm², for the two new faces together.", "The slab's two sides differ, so its energy and stress are their means, and any pair of numbers is in the order of the terminations.", "The slab is bare and stoichiometric. A learned potential (PET-OMat) chose its cut and starting positions, from which r²SCAN relaxed it, with its middle held. A reconstruction may have been missed, and no other thickness was tried.", "The values leave out spin–orbit coupling."], "structure": {"cell": {"a": 6.325}, "sites": [["Ti", "2a", 0, 0, 0], ["W", "6b", 0, 0.5, 0.5], ["W", "8c", 0.25, 0.25, 0.25]], "relaxed_in": "r²SCAN", "starting_structure": "an ordered model of a disordered alloy, made by putting other elements into a structure from the Materials Project or the Crystallography Open Database and relaxing it with the learned potential PET-OMat", "slab": {"atoms": 32, "thickness_A": 12.7, "surface_cell": {"a": 6.33, "b": 6.33, "gamma": 90.0}}}, "values": {"mean_surface_energy_J_per_m2": 4.18, "work_function_eV": [4.18, 3.92], "mean_tensile_surface_stress_averaged_over_directions_N_per_m": 2.6, "outer_atoms_move_out_from_slab_middle_A": [{"W": -0.08}, {"Ti": 0.04, "W": -0.17}]}, "ground_state": {"method": "r²SCAN", "program": "dft", "energy_above_hull_meV_per_atom": 7, "magnetic_order": "none"}, "notes_on_the_results": {"notes": ["Another cut of this face gives 4.06 J/m².", "The remaining notes are on the crystal's structure and ground state.", "The crystal lies 7 meV per atom above another structure of this formula, one from OQMD in space group P4/mmm."]}, "run_times": {"this_property": ["The learned potential PET-OMat, first guess at the structure, which DFT may not use (8 atoms): 7 s on 4 vCPUs (Intel Xeon).", "The learned potential PET-OMat, screening and relaxations of candidate slabs, 3 runs (at most 112 atoms): from 19 s (1 face) to 57 s (7 faces) on 16 vCPUs, summing to 96 s.", "r²SCAN relaxation in a fixed cell, 5 runs (cell with vacuum): from 27 s (24 atoms, 49 k-points, 4 steps) to 80 s (32 atoms, 36 k-points, 6 steps) on 16 vCPUs (AMD EPYC), summing to 4.5 min.", "r²SCAN single point, 6 runs: from 25 s (32 atoms, 81 k-points, cell with vacuum) to 74 s (32 atoms, 70 k-points, cell with vacuum) on 16 vCPUs, summing to 5.9 min.", "r²SCAN single point, 2 runs (8 atoms): 47 s (1,500 k-points) and 61 s (1,701 k-points) on 4 vCPUs (AMD EPYC).", "Together these used 3.3 vCPU-hours.", "These runs were for 5 cuts of its faces together."]}}